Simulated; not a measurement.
{"formula": "NaLiYCl5", "space_group": "C2/c", "property": "relaxed structure and formation energy", "method": {"name": "r²SCAN+rVV10", "program": "dft"}, "notes": ["A learned potential took the relaxation's first steps, and DFT finished it. No distortion of lower symmetry was looked for, except any that an order of spins or orbitals brings, so the crystal may be unstable against one.", "The hull is built from a list of measured and predicted phases of these elements, in the same method. Most of those were relaxed by a learned potential and then loosely by DFT, which in a few left the potential's cell as it was.", "In our tests the cohesive energies of 22 transition metals missed by 0.4 eV per atom on average, and a compound carries its elements' errors in proportion.", "A label such as Cl1 counts that element's sites, in the structure's order.", "The formation energy is relative to bcc Na, bcc Li, hcp Y (ferromagnetic in r²SCAN+rVV10, unlike the real metal; the moments lower that metal by about 40 meV per Y atom) and Cl₂ molecules.", "Our list of phases has no other structure of this formula, so none was compared.", "The gap of a halide in r²SCAN+rVV10 is typically 25 to 35% too narrow, by our tests."], "structure": {"cell": {"a": 8.064, "b": 11.671, "c": 9.474, "beta": 111.78}, "sites": [["Na", "4e", 0, 0.3824, 0.25], ["Li", "4e", 0, 0.6944, 0.25], ["Y", "4a", 0, 0, 0], ["Cl", "4e", 0, 0.1036, 0.25], ["Cl", "8f", 0.1521, 0.1867, 0.6431], ["Cl", "8f", 0.1725, 0.4284, 0.9466]], "relaxed_in": "r²SCAN+rVV10", "before_relaxation": {"source": "a calculated one from the Alexandria database", "space_group": "C2/c", "cell": {"a": 8.174, "b": 12.12, "c": 9.766, "beta": 112.72}, "sites": [["Na", "4e", 0, 0.3901, 0.25], ["Li", "4e", 0, 0.702, 0.25], ["Y", "4a", 0, 0, 0], ["Cl", "4e", 0, 0.0931, 0.25], ["Cl", "8f", 0.1515, 0.1821, 0.6415], ["Cl", "8f", 0.1735, 0.4268, 0.9378]]}}, "values": {"formation_energy_eV_per_atom": -2.381, "energy_above_hull_meV_per_atom": 41, "cohesive_energy_eV_per_atom": 4.09, "band_gap_eV": 5.4, "gap_is_direct": true, "least_direct_gap_eV": 5.4, "density_g_per_cm3": 2.38, "volume_Å3_per_atom": 25.88, "magnetic_order": "none", "dimensions_of_bonding": 3, "is_polar": false, "nearest_neighbours_Å": {"Li–Cl": 2.32, "Y–Cl": 2.62, "Na–Cl": 2.73}, "neighbours": {"Na": "5 Cl (2 at 2.73, 2 at 2.89 and 1 at 3.25 Å) [2 more Cl at 3.67 Å]", "Li": "4 Cl (2 at 2.32 and 2 at 2.35 Å) [LiCl₄ tetrahedron, angles 105 to 117°]", "Y": "6 Cl (2 at 2.62, 2 at 2.63 and 2 at 2.66 Å) [YCl₆ octahedron, angles 85 to 95°]", "Cl1": "2 Y at 2.66 Å (126° apart) and 1 Na at 3.25 Å", "Cl2": "1 Li at 2.32 Å, 1 Y at 2.62 Å and 1 Na at 2.73 Å", "Cl3": "1 Li at 2.35 Å, 1 Y at 2.63 Å and 1 Na at 2.89 Å"}, "shortest_distances_of_other_pairs_Å": {"Na–Li": 3.64}, "lowest_mixture_of_other_formulas": [{"formula": "NaYCl4", "space_group": "P-1", "share_of_atoms": 0.75, "formation_energy_eV_per_atom": -2.521, "structure_is_from": "the Materials Project"}, {"formula": "LiCl", "space_group": "Fm-3m", "share_of_atoms": 0.25, "formation_energy_eV_per_atom": -2.126, "structure_is_from": "the Materials Project"}], "energy_above_that_mixture_meV_per_atom": 41}, "notes_on_the_results": {"notes": ["Through its 5 Cl, Na shares edges with 1 Li and 2 Y, and corners with 2 Li and 2 Y. Through its 4 Cl, Li shares an edge with 1 Na, and corners with 2 Na and 4 Y. Through its 6 Cl, Y shares edges with 2 Na, and corners with 2 Na, 4 Li and 2 Y (Y–Cl–Y 126°).", "No moments survive from a start with parallel spins.", "The band gap is direct, at Γ."], "on_the_method": {"known_error": "On compounds with a large volume per atom in our tests, it missed measured formation enthalpies by 0.06 eV per atom and volumes by 1.7% on average. Its competing phases and elements may have used any of our builds. Put on one zero, their energies agreed within 0.13 meV per atom in nine of ten, but about one magnetic run in fifty ended in another state."}}, "run_times": {"relaxation_and_ground_state": ["The learned potential PET-MAD, first guess at the structure, which DFT may not use (16 atoms): 13 s on 4 vCPUs (AMD EPYC).", "r²SCAN+rVV10 single point (16 atoms, 24 k-points, spin-polarised): 35 s on 4 vCPUs (Intel Xeon).", "r²SCAN+rVV10 single point (16 atoms, 100 k-points): 7 s on 16 vCPUs (AMD EPYC).", "r²SCAN+rVV10 relaxation (16 atoms, 24 k-points, 6 steps): 13 s on 16 vCPUs (Intel Xeon).", "r²SCAN+rVV10 single point with band energies, 2 runs (16 atoms, 24 k-points): 13 s (bands at 20 k-points) and 15 s (bands at 76 k-points) on 16 vCPUs (Intel Xeon).", "Together these used 16 vCPU-minutes."]}}